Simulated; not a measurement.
{"formula": "AgGaTe2", "space_group": "I-42d", "property": "point defect", "of": {"defect": "interstitial H"}, "method": {"name": "HSE06 supercell at one k-point, with the atoms relaxed from where r²SCAN+rVV10 left them after a search in PBEsol, and corrected for its size, with r²SCAN+rVV10's changes of energy in a larger supercell of 96 atoms", "program": "VASP 6.6.1, with our DFT code for the band gap and the permittivities, and pydefect 0.10.1 for the correction", "known_error": "Hydrogen's levels were 0.09 eV from measured ones on average in eight semiconductors; those tests had no larger supercell and no relaxation in the hybrid."}, "notes": ["Charges from +1 to −1 were calculated, in a supercell of 48 atoms whose images lie 11.7 Å apart. There, at one mean-value k-point, away from Γ, VASP relaxed 15 defect structures with PBEsol, and then, with r²SCAN+rVV10, the best at each charge that the defect held. A relaxation stops, often at its first step in the second functional, once it is predicted to gain under 4 meV more in the first or 8 meV in the second, and that gain is counted. One that runs out of steps may have up to 50 meV left. The size correction (after Kumagai and Oba) uses a static permittivity of 11.9 to 12.3 by axis.", "Only its likeliest places were calculated, so a lower one may have been missed. Only the nearest neighbours are listed, so longer bonds may be left out.", "The remaining notes are on the crystal's structure and ground state.", "r²SCAN+rVV10 puts Cu's and Ag's filled d levels too high, so such a compound's gap is typically 0.6 to 1.1 eV too narrow, and can close.", "With spin–orbit coupling a gap in r²SCAN+rVV10 is usually too narrow, so it needn't be nearer the real one than the gap without."], "caution": "The crystal's structure or ground state is in some doubt; see the notes after the results.", "structure": {"cell": {"a": 6.327, "c": 12.049}, "sites": [["Ag", "4a", 0, 0, 0], ["Ga", "4b", 0, 0, 0.5], ["Te", "8d", 0.2685, 0.25, 0.125]], "relaxed_in": "r²SCAN+rVV10", "starting_structure": "a measured one from the Crystallography Open Database"}, "values": {"host_band_gap_eV": 1.27, "stable_charges": [1, -1], "transition_levels": [{"charges": "+1/-1", "above_valence_band_eV": 0.78, "below_conduction_band_eV": 0.49}]}, "ground_state": {"method": "r²SCAN+rVV10", "program": "our DFT code", "energy_above_hull_meV_per_atom": 0, "magnetic_order": "none"}, "notes_on_the_results": {"notes": ["VASP then relaxed the perfect cell and three of the defect's structures in HSE06, on the same lattice but without dispersion forces. The perfect cell's atoms moved by up to 0.02 Å, which gained 0.02 eV, and the defect's structures were given the same moves beforehand. The valence-band top is the perfect cell's highest level, moved by r²SCAN's step from its k-point to the true top. The gap of 1.27 eV is HSE06's by our DFT code on r²SCAN's structure, plus the 0.03 eV by which relaxing widened it at the cell's k-point. These values leave out spin–orbit coupling, which narrows the ground state's gap by 0.18 eV.", "With r²SCAN+rVV10, VASP also relaxed the states that are stable or nearly so in a larger supercell, of 96 atoms whose images lie 14.7 Å apart, and corrected them likewise. That changed their energies by +0.01 eV at +1, +0.02 eV at 0 and +0.05 eV at −1. HSE06 wasn't run in that cell, and its energies at those charges are given the same changes.", "As the Fermi level rises through the gap, the defect's charge goes from +1 to −1. (+1/−1) lies 0.78 eV above the valence-band top and 0.49 eV below the conduction-band bottom. It takes more than one electron at once (negative U), and there the charge 0 lies 0.48 eV higher by a hydrogen-like estimate.", "Counting from the valence-band top, the study from r²SCAN+rVV10's energies, in HSE06's gap of 1.24 eV on r²SCAN's structure, has (+1/−1) at 0.65 eV.", "At a charge of +1, it has 1 Te at 1.69 Å. At a charge of −1, it has 1 Ga at 1.57 Å, and one Ga atom has moved 1.3 Å towards it.", "The defect's own relaxation in HSE06 gained 0.03 eV at +1, 0.04 eV at 0 and 0.01 eV at −1.", "From H₂ gas at 1000 K and 1 bar, whatever else that would form, H⁺ costs 1.26 eV with the Fermi level at the valence-band top.", "The remaining notes are on the crystal's structure and ground state.", "Learned potentials relaxed some other structures of this formula and put them higher, and DFT didn't calculate them, so one may still be lower."]}, "run_times": {"this_property": ["Our DFT code, r²SCAN single point, 2 runs (8 atoms): 6 s (36 k-points) and 11 s (147 k-points) on 4 vCPUs (AMD EPYC).", "Our DFT code, r²SCAN single point with band energies, 3 runs (8 atoms): from 11 s (5×5×5 k-mesh, bands at 3 k-points) to 21 s (5×5×5 k-mesh, bands at 61 k-points) on 4 vCPUs, summing to 43 s.", "Our DFT code, HSE06 single point with band energies (8 atoms, 75 k-points, bands at 1 k-point): 46 s on 16 vCPUs (Intel Xeon 6975P-C).", "Our DFT code, HSE06 single point (8 atoms, 75 k-points): 53 s on 16 vCPUs (Intel Xeon).", "Our DFT code, r²SCAN DFPT Γ-point phonons, permittivity and Born charges with their ground state (8 atoms, 147 k-points, further k-points of its own for the field's response): 2.3 min on 16 vCPUs (AMD EPYC).", "pydefect, finite-size charge corrections, 18 runs: 2 to 3 s each on 4 vCPUs, summing to 40 s.", "Its runs, timed or not, include those on the perfect crystal, and the semilocal search for the defect's structures."]}}